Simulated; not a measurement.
{"formula": "BiBS3O12", "space_group": "C2/c", "property": "spin–orbit splittings at the band edges", "method": {"name": "r²SCAN with spin–orbit coupling", "program": "dft", "known_error": "In our tests on 11 semiconductors with no atom heavier than tellurium, r²SCAN's split-off energies were typically 5% under the measured ones (in Carrier and Wei, arXiv:cond-mat/0403409), while its gaps are usually too narrow, and its spin splittings have had only one test against measurement (Sakano et al., arXiv:1205.3005)."}, "notes": ["The bands, and so the gap, were made self-consistent with spin–orbit coupling, with no atom moved.", "The crystal has an inversion, which with time reversal keeps every level twofold, so no band's spins are split.", "Coordinates of k are in the reciprocal axes of the conventional cell.", "The remaining notes are on the crystal's structure and ground state.", "With spin–orbit coupling a gap in r²SCAN is usually too narrow, so it needn't be nearer the real one than the gap without."], "caution": "The crystal's structure or ground state is in some doubt; see the notes after the results.", "structure": {"cell": {"a": 13.614, "b": 11.55, "c": 11.179, "beta": 93.21}, "sites": [["Bi", "8f", 0.1842, 0.0541, 0.1556], ["B", "8f", 0.0001, 0.3313, 0.5311], ["S", "8f", 0.0735, 0.1498, 0.422], ["S", "8f", 0.1266, 0.4854, 0.0778], ["S", "8f", 0.1387, 0.2008, 0.8594], ["O", "8f", 0.025, 0.1325, 0.1337], ["O", "8f", 0.037, 0.2534, 0.88], ["O", "8f", 0.041, 0.4323, 0.5977], ["O", "8f", 0.0776, 0.3672, 0.0599], ["O", "8f", 0.0786, 0.275, 0.4692], ["O", "8f", 0.0936, 0.0721, 0.5223], ["O", "8f", 0.117, 0.1079, 0.7746], ["O", "8f", 0.1506, 0.1468, 0.3367], ["O", "8f", 0.176, 0.4816, 0.4721], ["O", "8f", 0.1842, 0.4765, 0.1887], ["O", "8f", 0.1819, 0.1602, 0.9744], ["O", "8f", 0.1987, 0.2918, 0.8093]], "relaxed_in": "r²SCAN", "starting_structure": "a calculated one from the Open Quantum Materials Database"}, "values": {"r²SCAN_gap_without_the_coupling_eV": 5.11, "r²SCAN_gap_with_the_coupling_eV": 3.9, "valence_top_at": "zone-boundary point k = (0.5, 0.5, 0)", "conduction_bottom_at": "near k = (0.67, 0, 0.08)", "valence_spin_splitting_meV": 0, "valence_spin_splitting_coefficient_α_eV_Å": 0, "conduction_spin_splitting_meV": 0, "conduction_spin_splitting_coefficient_α_eV_Å": 0}, "ground_state": {"method": "r²SCAN", "program": "dft", "energy_above_hull_meV_per_atom": 0, "magnetic_order": "none"}, "notes_on_the_results": {"notes": ["Without the coupling, neither edge is a threefold level that lies clear of the other bands, so no split-off energy is given.", "The remaining notes are on the crystal's structure and ground state.", "The ground state's band edges weren't searched for again with spin–orbit coupling, so its gap with that may be too wide.", "Without spin–orbit coupling, a wide gap in r²SCAN of an oxide of Bi is typically within about 10% of the measured edge of absorption."]}, "run_times": {"this_property": ["r²SCAN+SOC single point with band energies (68 atoms, 16 k-points, with a search for the band edges over many further k-points): 75 s on 16 vCPUs (AMD EPYC)."]}}